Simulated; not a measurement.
{"formula": "Ge", "space_group": "Fd-3m", "property": "the electronic and static permittivities, Born charges and optical vibrations at Γ", "method": {"name": "the dielectric response, starting from the crystal as relaxed in r²SCAN", "program": "our DFT code", "run_in": "r²SCAN", "as_run": ["Our DFT code calculated the response to a field and the vibrations at Γ by perturbation theory in r²SCAN, for the relaxed crystal. The k-mesh may be coarse for the vibrations. It wasn't refined further, since a small error in their forces would change the static permittivity by under 4%."], "by_quantity": ["birefringence: r²SCAN, of the electrons alone, at long wavelengths; in size", "refractive index: r²SCAN, of the electrons alone, at long wavelengths"], "in_general": "Perturbation theory gives the electronic permittivity and, except in most magnets, the Born charges. Where it can't take the ground state's functional, another stands in. Harmonic vibrations give the ions' part. Against measurements, r²SCAN's electronic permittivity was typically 5% off (HSE06's 2%), at worst 31% high or 66% low, and the top frequency 3%. Across 120 crystals, r²SCAN's static permittivity was typically 4% off below 20, and 21% above. Our DFT code gives the electrons' response and force constants. A repeat uses VASP. Our own scripts take slopes where runs give only forces or Berry phases, impose symmetry and sum rules, find the modes, and apply Gonze and Lee's formulas.", "caveats": ["In our tests r²SCAN's ε∞ was 7% above measurement in GaAs, but 29% in Cu₂O, whose band edge has d states."]}, "notes": ["Our DFT code calculated the response to a field and the vibrations at Γ by perturbation theory in r²SCAN, for the relaxed crystal. The k-mesh may be coarse for the vibrations. It wasn't refined further, since a small error in their forces would change the static permittivity by under 4%.", "The Born charges are zero by symmetry."], "caution": "Some of these results are doubtful; see the notes after them.", "structure": {"origin_choice": 2, "cell": {"a": 5.673}, "sites": [["Ge", "8a", 0.125, 0.125, 0.125]], "relaxed_in": "r²SCAN", "starting_structure": "a measured one from the Crystallography Open Database"}, "values": {"electronic_permittivity": 17.5, "static_permittivity": 17.5, "refractive_index": 4.183, "birefringence": 0, "lowest_optical_vibration_at_Γ_in_cm⁻¹": 297, "highest_vibration_at_Γ_without_the_longitudinal_shift_in_cm⁻¹": 297, "highest_vibration_at_Γ_with_the_longitudinal_shift_in_cm⁻¹": 297}, "notes_on_the_results": {"notes": ["Electronic permittivity ε∞, with the ions held: 17.50. Well below the gap and above the vibrations, the mean gives a refractive index of 4.183. In r²SCAN, whose gaps are usually too narrow, the least direct gap is only 0.37 eV, so the index and the figures that follow from it may be too large. In our tests r²SCAN's ε∞ was 7% above measurement in GaAs, but 29% in Cu₂O, whose band edge has d states.", "No vibration is polar, so the static permittivity is the same.", "Optical vibrations at Γ in cm⁻¹: 297 (×3)."], "on_the_method": {"caveats": ["In r²SCAN, whose gaps are usually too narrow, the least direct gap is only 0.37 eV, so the index and the figures that follow from it may be too large."]}}, "run_times": {"this_calculation": ["Our DFT code, r²SCAN DFPT Γ-point phonons, permittivity and Born charges with their ground state (2 atoms, 9×9×9 k-mesh, 12×12×12 non-uniform k-mesh for the field's response in a reduced basis): 41 s on 4 vCPUs (Intel Xeon)."]}}